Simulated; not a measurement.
{"fragment": "HCHO", "formula": "CH2O", "covered_by": "O*, 12 in the cell, or 11.8 a nm²", "face": "Ru(0001)", "about": "Part of a network of reactions for the thermal atomic layer deposition of Ru on itself. The slab was cut from the crystal at rev-vdW-DF2's lattice (a = 2.711, c = 4.276 Å), and is 6.4 Å thick, with its lowest 50% of atoms held. In rev-vdW-DF2's tests of this slab with Cl, CO and an adatom, a finer k-mesh than the energies' moved an energy of adsorption by up to 0.01 eV (0.5%), a wider cell (where the site was the same) by 0.01 eV (0.6%), and more held layers by 0.07 eV (3.3%), where the percentages are of those energies' mean size.", "method": "Plane-wave PAW DFT in our DFT code. rev-vdW-DF2 made the structures and vibrations, from starts that learned potentials proposed, and r²SCAN+rVV10, optB88-vdW and RPBE are single points on those structures. optB88-vdW is close kin to rev-vdW-DF2, so their agreement shows little. RPBE has no dispersion, so it binds large fragments too weakly, to the slab and to each other. A star marks what is adsorbed. Energies are electronic, with no zero-point energy unless they say so. PET-MAD ran with D3 dispersion. The slab is Ru64, with its lowest 32 atoms held, in a cell of 1.02 nm² by 25 Å, with a dipole correction. Its k-mesh is 2×2 shifted for structures and 3×3 shifted for energies, which are extrapolated from a Gaussian smearing of 0.2 eV. Each energy had a search for lower electronic states. rev-vdW-DF2's also tested for a magnet, and the other methods have spin only where it found one. In a bond or a structure the slab's atoms are marked (s) and the layer's (l), and z is from the slab's highest atom under the layer alone. Atoms count as bonded within 1.22 times the sum of their covalent radii plus 0.1 Å, and hollows of different stacking aren't told apart. Wavenumbers are with the slab held still, so by the reduced mass the stretch of a bond to one of its atoms is too low, by up to about half where that atom is much the lighter. The layer is held still too, so the stretch of a heavy atom's bond to one of its light atoms can be several times too low. The layer's copies are spectators, and whatever the equation names is added to them. Every structure has that same count, which stay whole on the slab but are arranged anew, and its energy is taken against the layer alone, as its own search arranged it, which needn't be the lowest way. What is added can squeeze the spectators into the rest of a small cell, which can cost more than on a wide face at this coverage. Only a metal atom that is added, bare or in a complex, may bond to spectators, and not if one of its ligands is their like. Any other bond to one counts as another species, and so as another step. Whether such a layer would form, or last at a process's temperature, isn't tested here.", "the_layer_alone_in_rev-vdW-DF2": {"copies_by_their_bonds": {"O to 3 Ru": 12}}, "known_errors": ["Against 9 binding energies of H, O and small molecules on Ru, Rh and Ir, derived from measurements, the mean absolute error was 0.33 eV (29% of the mean size) in rev-vdW-DF2, 0.49 (43%) in r²SCAN+rVV10, 0.33 (29%) in optB88-vdW and 0.29 (25%) in RPBE. In rev-vdW-DF2, all of them were too strong. RPBE's error is mostly that of NH₃ and two alkanes, which it binds too weakly or not at all. In rev-vdW-DF2, 7 differences between them of over 0.2 eV (0.61 on average) were 25% off, and 100% had the right sign. So rev-vdW-DF2 missed our pass mark (0.2 eV and 25%, with differences under 50% off and 85% right in sign). Trends between faces are barely tested. No measured case had a halogen, a precursor or a large ligand, or was on Mo or a compound.", "That check is of clean faces. Among spectators only two values were checked, water's binding among O on Ru and CO's barrier to burning among O on Rh (with 0.44 of a layer, against the measured 0.5), and the mean absolute error was 0.18 eV (20% of the mean size) in rev-vdW-DF2, 0.33 (37%) in r²SCAN+rVV10, 0.18 (21%) in optB88-vdW and 0.27 (30%) in RPBE. These are too few for a pass.", "A lower arrangement may exist. A fragment that is no step's reactant has seldom had such a start.", "Of 161 random states and tops on covered faces, a search twice as long from another seed found one lower by over 0.1 eV for 29 (18%), by 1.12 eV at most, and only a higher one for 25. It found one for 1 of the 2 that had none.", "In 14 random cases with no spin in the narrower cells, VASP's r²SCAN+rVV10 gave the saddles' heights over their two ends within 0.008 eV of this program's on average (1.0% of their mean size), and 0.04 eV at worst."], "search": "The learned potential PET-MAD relaxed 72 starts, and then 32 changes to the lowest. Another learned potential relaxed the lowest again. DFT relaxed 5 of the proposed structures.", "reaction": "HCHO(g) → HCHO*", "its_energy_eV": {"covered": {"rev-vdW-DF2": -0.51, "r²SCAN+rVV10": -0.78, "optB88-vdW": -0.46, "RPBE": 0.46, "range": "1.24 eV, 224% of their mean size (0.32 eV without RPBE)", "signs": "differ, but only by RPBE's"}, "clean": {"rev-vdW-DF2": -1.39, "r²SCAN+rVV10": -1.61, "optB88-vdW": -1.36, "RPBE": -0.59}}, "rise_from_the_clean_face_eV": {"rev-vdW-DF2": 0.88, "r²SCAN+rVV10": 0.83, "optB88-vdW": 0.9, "RPBE": 1.04, "range": "0.21 eV, 23% of their mean size (0.07 eV without RPBE)", "signs": "agree"}, "in_rev-vdW-DF2": {"bonded": "C to 1 Ru; O to 2 Ru", "bonded_on_the_clean_face": "C to 1 Ru; O to 2 Ru", "bonds_to_the_slab_Å": {"C1–Ru(s)": [2.13], "O4–Ru(s)": [2.11, 2.12]}, "own_bonds_Å": {"C1–H2": 1.1, "C1–H3": 1.1, "C1–O4": 1.39}, "bader_charge_e": -0.4, "bader_charges_e": {"C1": 0.38, "H2": 0.07, "H3": 0.07, "O4": -0.91}, "work_function_eV": {"the_layer_alone": 6.48, "with_it": 6.17}, "wavenumbers_cm-1": "202 247 332 421 533 725 975 1116 1138 1419 2927 3013", "to_the_nearest_spectators_Å": ["C1–O(l) 2.58", "O4–O(l) 2.81", "O4–O(l) 2.83"], "structure_Å": "C1 0.00 0.00 1.97; H2 0.92 -0.31 2.49; H3 -0.92 -0.31 2.49; O4 0.00 1.36 1.66; Ru(s) -0.01 -0.84 0.01; Ru(s) 1.26 1.45 -0.04; Ru(s) -1.26 1.43 -0.04; O(l) -0.05 -2.46 1.19; O(l) -2.64 2.19 1.17; O(l) 2.64 2.24 1.17"}, "run_times": ["a search for a fragment's layers with the learned potential PET-MAD (82 atoms): 707 s on 16 vCPUs (AMD EPYC).", "anneals by molecular dynamics, and relaxations with a learned potential, and not DFT (76 atoms): 113 s on one shared H100.", "relaxations with a learned potential, and not DFT, 2 runs (76 to 80 atoms): 1 to 3 s each on one shared H100.", "rev-vdW-DF2 relaxation of a slab in our DFT code, 9 runs (76 to 80 atoms): 34 to 225 s each on 16 vCPUs (AMD EPYC, Intel Xeon).", "rev-vdW-DF2 single point on a slab in our DFT code, with a search for lower electronic states, 5 runs (76 to 80 atoms): 18 to 278 s each on 16 vCPUs (AMD EPYC).", "a search for a fragment's poses with the learned potential PET-MAD (68 atoms): 86 s on 16 vCPUs (AMD EPYC).", "a search for a fragment's poses among spectators with the learned potential PET-MAD (80 atoms): 312 s on 16 vCPUs (AMD EPYC).", "r²SCAN+rVV10 single point on a slab in our DFT code, with a search for lower electronic states, 2 runs (76 to 80 atoms): 155 to 576 s each on 16 vCPUs (AMD EPYC, Intel Xeon).", "optB88-vdW single point on a slab in our DFT code, with a search for lower electronic states, 2 runs (76 to 80 atoms): 57 to 75 s each on 16 vCPUs (AMD EPYC).", "RPBE single point on a slab in our DFT code, with a search for lower electronic states, 2 runs (76 to 80 atoms): 37 to 59 s each on 16 vCPUs (AMD EPYC).", "rev-vdW-DF2 force constants of an adsorbate by finite differences in our DFT code (80 atoms): 314 s on 16 vCPUs (AMD EPYC)."]}